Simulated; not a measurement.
{"formula": "Na4PmTm3Te8", "space_group": "R-3m", "property": "refractive index and optical absorption", "method": {"name": "r²SCAN+rVV10 by independent particles, moved to HSE06's gap, without excitons, local fields, phonons or spin–orbit coupling", "program": "our DFT code", "known_error": "We have no test with 4f electrons held in the core, and in our tests on 54 other crystals with direct gaps over 1.2 eV, it missed the refractive index measured below the gap by 3% on average."}, "notes": ["If p, d or f levels of Te form a band edge, spin–orbit coupling mixes them, which can brighten a weak or forbidden transition, though not one that parity forbids, and can shrink the spread between polarisations. The 4f electrons of Pm and Tm are held in the core, so every transition from or to them is missing, and the real crystal can absorb light below these onsets.", "The onsets share the error of HSE06's gap. In our tests on six semiconductors with 4f electrons in the core, HSE06's gap was narrower than the measured one, mostly an edge of absorption, by 0.35 eV on average and by up to 0.6.", "The remaining notes are on the crystal's structure and ground state.", "Pm and Tm are calculated as trivalent, with their 4f electrons held in the core, so those moments and levels are left out. Their PAW files are pslibrary's, regenerated with an added f projector that was set by agreement with VASP.", "Tm's empty 4f level may really lie below the conduction band, and narrow the gap.", "The gap in r²SCAN+rVV10 is typically 20 to 30% too narrow, by our tests.", "With spin–orbit coupling a gap in r²SCAN+rVV10 is usually too narrow, so it needn't be nearer the real one than the gap without.", "The ground state's values with spin–orbit coupling are our DFT code's without it, plus the changes that VASP finds in r²SCAN, since our DFT code can't add it with our PAW files that hold 4f electrons in the core."], "caution": "Some of these results are doubtful; see the notes after them.", "values": {"refractive_index_at_long_wavelengths": 2.62, "electronic_permittivity": 6.88, "refractive_index_at_589_nm": 2.96, "refractive_index_at_589_nm_by_polarisation": {"across c": 3.06, "along c": 2.74}, "birefringence_at_long_wavelengths": 0.177, "birefringence_at_589_nm": 0.324, "abbe_number": null, "onset_of_direct_absorption_at_1_per_μm_eV": 2.77, "onset_above_band_gap_eV": 1.0, "onset_of_direct_absorption_at_10_per_μm_eV": 2.94, "direct_absorption_at_589_nm_per_μm": 0.19, "efficiency_of_an_ideal_solar_cell_0.5_μm_thick_by_direct_absorption_percent": 9.3}, "structure": {"cell": {"a": 8.754, "c": 22.28}, "sites": [["Na", "3a", 0, 0, 0], ["Na", "9e", 0.5, 0, 0], ["Pm", "3b", 0, 0, 0.5], ["Tm", "9d", 0.5, 0, 0.5], ["Te", "6c", 0, 0, 0.2436], ["Te", "18h", 0.1627, 0.8373, 0.0882]], "relaxed_in": "r²SCAN+rVV10", "starting_structure": "a calculated one from the Alexandria database"}, "ground_state": {"method": "r²SCAN+rVV10", "program": "our DFT code", "energy_above_hull_meV_per_atom": 4, "magnetic_order_without_4f_moments": "none"}, "notes_on_the_results": {"notes": ["Every transition is moved up by 0.33 eV, which makes the least direct gap 1.78 eV, as in HSE06. That is also its band gap. The calculated cell is nearly 4 copies of a smaller one, whose bands it folds together, so the least direct gap here may be an indirect gap of that smaller cell.", "The transition across r²SCAN+rVV10's least direct gap, at Γ in this cell's folded zone, is weak: its Kane energy 2|p|²/m is 0.04 eV, as a mean over polarisations (0.05 across c and 0.00 along c). Several states lie at each end, and the Kane energy is summed over those at one end. The first transition at that point whose mean Kane energy is 1 eV or more lies 1.14 eV higher.", "Direct absorption that is under 1 per μm, but can still matter in a thick piece, begins at the least direct gap of 1.78 eV.", "Some polarisation reaches 1 per μm at 2.73 eV, and at 2.86 eV all of them do, a spread of 0.13 eV. By axis, it is first reached at 2.73 eV across c and 2.86 eV along c.", "Up to 9 eV, the mean ε₂, smoothed by 0.1 eV, has peaks of 15 at 3.2 eV and 11 at 5.4 eV.", "Light of 589 nm lies above the direct gap, so the index there is the real part of a complex one, which we haven't tested and which can change fast with the wavelength. The mean index rises by 0.3925 from 656 to 486 nm, for an Abbe number of 5.0, which doesn't count, since the crystal absorbs at or near those wavelengths.", "Sunlight (AM1.5G) offers 20.3 mA/cm² above the band gap of 1.78 eV, of which a film 500 nm thick on a mirror, with no reflection at its front, absorbs 7.0. With only the radiative loss of a perfect absorber with that gap, a film's efficiency would be 9.3%.", "Spin–orbit coupling, which is left out, narrows the band gap by an estimated 0.31 eV, and may move the onsets by as much. The absorption at 589 nm could then be much stronger. A solar cell's efficiency could be far from this one.", "The remaining notes are on the crystal's structure and ground state.", "The ground state's band edges weren't searched for again with spin–orbit coupling, so its gap with that may be too wide."]}, "run_times": {"this_property": ["Our DFT code, HSE06 single point with band energies (16 atoms, 3×3×3 k-mesh, bands at 2 k-points): 1.7 min on 16 vCPUs (AMD EPYC).", "Our DFT code, r²SCAN+rVV10 single point with independent-particle optics (16 atoms, 50 k-points, 210 bands, k·p interpolation between the k-points): 92 s on 4 vCPUs (AMD EPYC).", "Our DFT code, r²SCAN+rVV10 single point with independent-particle optics (16 atoms, 50 k-points, 1 k-point for the optics, 46 empty bands): 34 s on 4 vCPUs (AMD EPYC).", "Together these used 36 vCPU-minutes."]}}